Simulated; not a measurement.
{"formula": "Zr4GaSb", "space_group": "P4/mcc", "property": "relaxed structure and formation energy", "method": {"name": "r²SCAN", "program": "dft", "known_error": "On alloys and other crystals with few anions or none in our tests, it missed measured formation enthalpies by 0.05 eV per atom and volumes by 1.5% on average. Its competing phases and elements may have used any of our builds. Put on one zero, their energies agreed within 0.13 meV per atom in nine of ten, but about one magnetic run in fifty ended in another state."}, "notes": ["A learned potential took the relaxation's first steps, and DFT finished it. No distortion of lower symmetry was looked for, except any that an order of spins or orbitals brings, so the crystal may be unstable against one.", "The values with spin–orbit coupling rest on a further run, with no atom moved. All the others leave it out.", "The hull is built from a list of measured and predicted phases of these elements, in the same method. Most of those were relaxed by a learned potential and then loosely by DFT, which in a few left the potential's cell as it was.", "In our tests the cohesive energies of 22 transition metals missed by 0.4 eV per atom on average, and a compound carries its elements' errors in proportion.", "The states at the Fermi level are averaged over about 0.1 eV.", "The formation energy is relative to ω-Zr (lower in r²SCAN than its usual form), α-Ga and rhombohedral Sb.", "Our list of phases has no other structure of this formula, so none was compared."], "values": {"formation_energy_eV_per_atom": -0.604, "energy_above_hull_meV_per_atom": 81, "cohesive_energy_eV_per_atom": 5.3, "band_gap_eV": 0.0, "states_at_fermi_level_per_eV_per_atom": 0.51, "unenhanced_sommerfeld_coefficient_mJ_per_K2_per_mol_of_atoms": 1.2, "density_g_per_cm3": 7.14, "volume_Å3_per_atom": 21.56, "magnetic_order": "none", "formation_energy_with_spin_orbit_eV_per_atom": -0.604, "band_gap_with_spin_orbit_eV": 0.0, "states_at_fermi_level_with_spin_orbit_per_eV_per_atom": 0.51, "dimensions_of_bonding": 3, "is_polar": false, "nearest_neighbours_Å": {"Ga–Ga": 2.82, "Sb–Sb": 2.82, "Zr–Ga": 2.87}, "neighbours": {"Zr": "2 Ga at 2.87 Å, 11 Zr (1 at 2.94 and 10 at 3.38 to 3.74 Å) and 2 Sb at 3.00 Å", "Ga": "2 Ga at 2.82 Å and 8 Zr at 2.87 Å", "Sb": "2 Sb at 2.82 Å and 8 Zr at 3.00 Å"}, "lowest_mixture_of_other_formulas": [{"formula": "Zr6GaSb2", "space_group": "P-62m", "share_of_atoms": 0.75, "formation_energy_eV_per_atom": -0.737, "structure_is_from": "Alexandria"}, {"formula": "Zr2Ga", "space_group": "I4/mcm", "share_of_atoms": 0.25, "formation_energy_eV_per_atom": -0.53, "structure_is_from": "the Materials Project"}], "energy_above_that_mixture_meV_per_atom": 81}, "structure": {"cell": {"a": 6.777, "c": 5.635}, "sites": [["Zr", "8m", 0.1445, 0.3386, 0], ["Ga", "2a", 0, 0, 0.25], ["Sb", "2c", 0.5, 0.5, 0.25]], "relaxed_in": "r²SCAN", "before_relaxation": {"source": "a calculated one from the Alexandria database", "space_group": "P4/mcc", "cell": {"a": 6.778, "c": 5.68}, "sites": [["Zr", "8m", 0.1448, 0.3386, 0], ["Ga", "2a", 0, 0, 0.25], ["Sb", "2c", 0.5, 0.5, 0.25]]}}, "notes_on_the_results": {"notes": ["No lower state came from starting with parallel spins."]}, "run_times": {"relaxation_and_ground_state": ["The learned potential PET-MAD, first guess at the structure, which DFT may not use (12 atoms): 13 s on 4 vCPUs (Intel Xeon).", "r²SCAN single point, 5 runs (12 atoms): from 14 s (128 k-points, light settings) to 31 s (360 k-points) on 4 vCPUs (Intel Xeon), summing to 2.0 min.", "r²SCAN relaxation, 2 runs (12 atoms): 9 s (144 k-points, 5 steps) and 17 s (360 k-points, 4 steps) on 16 vCPUs (Intel Xeon).", "r²SCAN single point with band energies (12 atoms, 160 k-points, bands at 108 k-points): 7 s on 16 vCPUs (AMD EPYC).", "r²SCAN single point with density of states (12 atoms, 5×5×5 k-mesh, 10×10×10 k-mesh for the density of states): 14 s on 16 vCPUs (Intel Xeon).", "r²SCAN+SOC single point with density of states (12 atoms, 5×5×5 k-mesh, 10×10×10 k-mesh for the density of states): 60 s on 16 vCPUs (Intel Xeon).", "Together these used 38 vCPU-minutes."]}}